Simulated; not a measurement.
{"material": "amorphous Si₈₉La₁₁ oxynitride with 65% N", "nominal_atomic_percent": {"La": 4.46, "N": 38.66, "O": 20.82, "Si": 36.06}, "how_its_cells_were_made": "The learned potential PET-MAD-S 1.6 cooled 6 melts of about 100 atoms (starting temperature 3700 to 4300 K) at 81 to 95 K/ps, with its pressure corrected to DFT's, to 45% of their starting temperature, and then to 300 K in a few ps. VASP, in r²SCAN+rVV10 without spin, then relaxed each glass's atoms and volume at 0 K. Springs kept the hot anions from pairing. So fast a quench leaves more disorder than a real glass has, and the composition may really crystallise or unmix.", "cell": "Number 1 of 6. One cell's values scatter about the glass's.", "atoms_in_the_cell": {"La": 5, "N": 39, "O": 21, "Si": 36}, "structure": {"method": "A learned potential's quench, last relaxed in r²SCAN+rVV10 by our DFT code.", "cubic_cell_side_angstrom": 10.916, "positions_angstrom": {"La": [[2.35, 1.84, 10.36], [1.84, 0.72, 3.02], [9.95, 10.71, 7.96], [6.02, 5.58, 3.93], [3.65, 5.37, 1.1]], "N": [[10.4, 9.46, 0.95], [7.8, 5.87, 2.03], [5.32, 4.98, 8.45], [2.4, 10.19, 0.83], [5.67, 3.15, 4.42], [1.39, 5.76, 4.29], [3.83, 6.93, 10.23], [0.74, 4.04, 6.41], [7.05, 10.53, 3.15], [6.78, 4.87, 10.48], [5.93, 0.26, 7.98], [6.53, 7.56, 9.42], [6.31, 7.93, 3.29], [1.68, 10.27, 4.96], [3.31, 1.09, 8.43], [0.32, 1.92, 4.54], [0.69, 3.04, 0.95], [7.51, 7.15, 5.96], [9.8, 6.2, 5.73], [4.06, 5.34, 5.89], [8.83, 6.75, 10.43], [4.38, 9.51, 9.61], [2.9, 2.02, 5.7], [1.25, 8.12, 10.06], [10.25, 0.93, 10.58], [9.66, 9.39, 5.97], [6.13, 9.39, 5.76], [9.1, 8.01, 3.35], [1.03, 8.08, 2.28], [3.62, 10.2, 6.57], [9.4, 1.85, 2.34], [4.82, 7.46, 7.52], [8.17, 5.5, 8.12], [3.92, 1.97, 3.04], [8.71, 9.54, 9.65], [9.61, 4.48, 10.6], [2.8, 7.77, 4.79], [8.23, 2.03, 4.49], [2.45, 5.84, 8.2]], "O": [[7.92, 0.05, 0.8], [5.29, 9.75, 1.23], [4.12, 3.55, 10.5], [7.67, 4.49, 5.55], [6.27, 2.43, 9.4], [10.03, 4.17, 4.07], [5.31, 0.91, 5.36], [0.96, 3.67, 9.2], [7.55, 8.5, 1.03], [6.63, 2.62, 6.86], [10.52, 10.23, 3.45], [0.22, 8.07, 4.72], [1.07, 1.21, 7.08], [1.49, 5.53, 10.83], [5.39, 4.21, 2.0], [6.67, 2.0, 2.12], [8.48, 1.38, 8.13], [4.3, 9.79, 3.95], [4.48, 0.72, 10.68], [10.79, 5.8, 8.42], [3.8, 5.88, 3.31]], "Si": [[5.95, 9.41, 4.0], [1.09, 4.8, 7.95], [1.19, 2.43, 5.87], [4.6, 0.2, 9.06], [8.18, 5.39, 0.48], [0.4, 4.27, 10.72], [6.85, 9.98, 1.54], [4.31, 2.07, 4.72], [3.13, 9.39, 5.1], [0.09, 9.75, 4.96], [0.05, 5.07, 5.09], [9.43, 5.66, 9.27], [10.23, 2.05, 0.87], [9.35, 7.82, 5.15], [4.0, 10.09, 0.29], [7.95, 8.17, 10.2], [5.54, 3.84, 9.77], [1.17, 8.91, 0.61], [6.92, 1.67, 8.12], [6.16, 7.92, 6.57], [7.73, 7.48, 2.47], [7.09, 2.95, 5.37], [10.37, 8.86, 2.52], [5.28, 10.67, 6.48], [9.34, 10.45, 0.04], [7.82, 1.22, 2.98], [3.08, 6.05, 4.78], [1.42, 7.43, 3.79], [4.1, 5.79, 7.5], [4.82, 7.92, 9.27], [2.19, 6.79, 9.74], [2.72, 0.74, 6.92], [6.71, 5.83, 9.04], [9.82, 2.56, 3.92], [5.38, 2.78, 2.7], [8.32, 5.71, 6.44]]}}, "density": {"method": "The volume that VASP's r²SCAN+rVV10 gave after the learned potential's quench.", "known_error": "It was 4% from the measured density (root mean square) in 45 oxide glasses and dense films.", "g_per_cm3": 3.3}, "thermal_conductivity": {"method": "Calculated by the harmonic theory of Allen and Feldman, in r²SCAN+rVV10 without spin, by our plane-wave PAW DFT code. That relaxed the cell's atoms again at its volume, to 0.003 eV/Å, and found its force constants by perturbation theory, at 500 eV and Γ. They were interpolated to 4×4×4 wavevectors, with the long-ranged forces of the Born charges. A mode's diffusivity sums its couplings to the others by the heat flux, and we gave that sum's delta function a Gaussian's standard deviation of 1.6 meV, which is four spacings of the lower half of the modes. The modes have Bose–Einstein statistics, and the structure is frozen at every temperature. Anharmonicity, the long free paths of sound waves, any electrons' heat and a film's interfaces are left out.", "known_error": "It usually reads low, and it failed its check on films. For about 55 bulk oxide glasses at room temperature, it gave a median 0.8 of the measured value, and 0.65 to 1.1 for eight in ten. About a quarter of those were measured as diffusivities, which we multiplied by our own heat capacities. For 19 oxide and nitride films the median was 0.8 too, but that range was 0.5 to 1.6, and it predicted the changes between one laboratory's films no better than assuming none. In–Zn and In–Ga–Zn oxides read 0.45 to 0.75, and no oxide of Hf or Zr could be checked. Other temperatures are nearly unchecked, and the cold values can be much lower still, as Si₃N₄'s was at 100 K.", "at_300_k_w_per_m_k": 0.908, "along_x_y_and_z_at_300_k_w_per_m_k": [1.03, 0.845, 0.845], "by_temperature_w_per_m_k": {"100 K": 0.362, "150 K": 0.557, "200 K": 0.707, "250 K": 0.821, "300 K": 0.908, "400 K": 1.03, "500 K": 1.1, "600 K": 1.15}}, "dielectric_response": {"method": "Perturbation theory in r²SCAN+rVV10 by our DFT code, on a shifted 2×2×2 mesh, with the ions' part from the harmonic modes at Γ. One soft mode can dominate that part in a cell.", "known_error": "These weren't themselves checked against measurements. In 356 oxide cells both constants were a median 2% above those of a method in VASP, whose static constant erred by about 25% against measured oxides. That one was 1.6 to 1.8 times too high for five of nine films with much La or Zr, and only 0.4 to 0.6 of the four highest measured constants, those of Nb₂O₅, SrTa₂O₆, LaLuO₃ and a bismuth borate.", "electronic_dielectric_constant": 3.64, "static_dielectric_constant": 9.26, "mean_born_charges_e": {"La": 4.03, "N": -2.36, "O": -2.07, "Si": 3.21}}, "run_times": ["r²SCAN+rVV10 relaxation, perturbation theory with a field and Allen–Feldman sums in our DFT code (101 atoms): 414 s on 16 vCPUs (AMD EPYC)."]}